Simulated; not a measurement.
{"material": "amorphous Ti₅₀Al₂₀Te₃₀ oxide", "nominal_atomic_percent": {"Al": 6.9, "O": 65.52, "Te": 10.34, "Ti": 17.24}, "how_its_cells_were_made": "The learned potential PET-MAD-S 1.6 cooled 6 melts of about 98 atoms (starting temperature 3200 to 3600 K) at 69 to 80 K/ps, with its pressure corrected to DFT's, to 45% of their starting temperature, and then to 300 K in a few ps. VASP, in r²SCAN+rVV10 without spin, then relaxed each glass's atoms and volume at 0 K. Springs kept the hot anions from pairing. So fast a quench leaves more disorder than a real glass has, and the composition may really crystallise or unmix.", "cell": "Number 3 of 6. One cell's values scatter about the glass's.", "atoms_in_the_cell": {"Al": 6, "O": 65, "Te": 11, "Ti": 17}, "structure": {"method": "A learned potential's quench, last relaxed in r²SCAN+rVV10 by our DFT code.", "cubic_cell_side_angstrom": 10.95, "positions_angstrom": {"Al": [[5.4, 0.41, 10.35], [4.24, 0.74, 2.22], [1.16, 0.85, 0.89], [0.09, 9.87, 9.98], [7.87, 2.31, 10.52], [8.48, 2.02, 4.6]], "O": [[3.37, 8.21, 0.0], [3.84, 10.88, 3.9], [2.51, 9.78, 8.47], [6.0, 5.93, 6.21], [2.49, 10.32, 5.76], [4.74, 1.47, 9.09], [0.93, 8.15, 9.83], [6.36, 10.69, 4.81], [8.66, 4.49, 6.6], [10.09, 2.73, 4.4], [7.53, 8.96, 0.81], [6.33, 3.21, 7.04], [10.83, 3.2, 7.65], [7.42, 5.86, 4.09], [2.78, 4.69, 2.83], [4.63, 1.02, 6.4], [2.88, 6.1, 6.24], [0.25, 4.34, 9.94], [4.1, 3.78, 0.6], [6.17, 4.66, 1.9], [6.68, 8.19, 5.81], [4.14, 1.09, 0.43], [1.43, 6.29, 0.91], [10.04, 6.29, 2.76], [8.42, 0.63, 3.51], [4.81, 5.18, 4.07], [0.81, 8.4, 6.54], [10.83, 0.9, 2.14], [2.42, 0.77, 2.2], [5.52, 10.49, 1.86], [1.35, 10.13, 0.32], [8.57, 1.47, 6.24], [4.32, 3.92, 9.05], [9.87, 6.63, 10.63], [8.1, 10.75, 8.4], [1.38, 6.42, 3.68], [2.43, 6.27, 9.23], [10.8, 8.41, 1.7], [4.79, 2.28, 2.87], [10.67, 10.01, 8.25], [8.66, 2.29, 1.17], [4.08, 7.53, 4.4], [6.33, 8.31, 3.29], [9.86, 6.89, 5.38], [6.47, 5.71, 8.72], [9.42, 9.3, 10.5], [1.73, 2.43, 0.22], [4.57, 7.78, 8.21], [6.8, 3.66, 10.36], [10.94, 0.85, 10.26], [3.6, 3.51, 6.52], [9.01, 9.68, 5.88], [8.84, 8.67, 3.35], [5.68, 9.63, 10.2], [1.21, 4.15, 5.6], [7.3, 3.28, 4.37], [0.24, 0.73, 6.54], [7.11, 0.75, 10.56], [2.41, 8.91, 2.59], [1.75, 1.75, 4.6], [7.78, 6.55, 1.37], [9.1, 2.58, 9.28], [2.19, 2.32, 8.76], [10.94, 6.12, 7.95], [7.4, 8.21, 8.65]], "Te": [[9.03, 0.53, 1.74], [0.92, 5.14, 2.34], [10.55, 7.92, 3.74], [1.81, 10.94, 3.9], [5.49, 4.96, 10.18], [4.61, 10.31, 5.6], [2.2, 4.61, 7.17], [7.94, 5.03, 2.47], [10.11, 7.66, 7.09], [9.42, 4.29, 8.4], [5.75, 8.7, 1.39]], "Ti": [[7.04, 4.37, 5.81], [7.59, 9.35, 4.67], [9.21, 7.78, 0.85], [4.78, 2.5, 7.5], [4.55, 3.94, 2.47], [6.17, 7.24, 7.7], [9.31, 0.11, 7.08], [1.31, 10.11, 7.21], [0.36, 2.47, 5.63], [3.15, 6.01, 4.42], [0.57, 2.48, 9.54], [3.45, 2.51, 10.3], [2.97, 8.06, 9.24], [5.84, 6.9, 4.53], [0.69, 6.24, 9.92], [1.78, 8.45, 1.08], [7.61, 9.66, 9.75]]}}, "density": {"method": "The volume that VASP's r²SCAN+rVV10 gave after the learned potential's quench.", "known_error": "It was 4% from the measured density (root mean square) in 45 oxide glasses and dense films.", "g_per_cm3": 4.32}, "thermal_conductivity": {"method": "Calculated by the harmonic theory of Allen and Feldman, in r²SCAN+rVV10 without spin, by our plane-wave PAW DFT code. That relaxed the cell's atoms again at its volume, to 0.003 eV/Å, and found its force constants by perturbation theory, at 500 eV and Γ. They were interpolated to 4×4×4 wavevectors, with the long-ranged forces of the Born charges. A mode's diffusivity sums its couplings to the others by the heat flux, and we gave that sum's delta function a Gaussian's standard deviation of 1.2 meV, which is four spacings of the lower half of the modes. The modes have Bose–Einstein statistics, and the structure is frozen at every temperature. Anharmonicity, the long free paths of sound waves, any electrons' heat and a film's interfaces are left out.", "known_error": "It usually reads low, and it failed its check on films. For about 55 bulk oxide glasses at room temperature, it gave a median 0.8 of the measured value, and 0.65 to 1.1 for eight in ten. About a quarter of those were measured as diffusivities, which we multiplied by our own heat capacities. For 19 oxide and nitride films the median was 0.8 too, but that range was 0.5 to 1.6, and it predicted the changes between one laboratory's films no better than assuming none. In–Zn and In–Ga–Zn oxides read 0.45 to 0.75, and no oxide of Hf or Zr could be checked. Other temperatures are nearly unchecked, and the cold values can be much lower still, as Si₃N₄'s was at 100 K.", "cautions": ["Some of these results are doubtful; see the notes after them."], "at_300_k_w_per_m_k": 0.832, "along_x_y_and_z_at_300_k_w_per_m_k": [0.879, 0.766, 0.85], "by_temperature_w_per_m_k": {"100 K": 0.409, "150 K": 0.567, "200 K": 0.683, "250 K": 0.769, "300 K": 0.832, "400 K": 0.914, "500 K": 0.961, "600 K": 0.991}, "notes_on_the_results": {"cautions": ["In this cell, some interpolated modes away from Γ are imaginary, and are left out.", "In this cell, halving or doubling the Gaussian changes the value at 100 K by 11%."]}}, "dielectric_response": {"method": "Perturbation theory in r²SCAN+rVV10 by our DFT code, on a shifted 2×2×2 mesh, with the ions' part from the harmonic modes at Γ. One soft mode can dominate that part in a cell.", "known_error": "These weren't themselves checked against measurements. In 356 oxide cells both constants were a median 2% above those of a method in VASP, whose static constant erred by about 25% against measured oxides. That one was 1.6 to 1.8 times too high for five of nine films with much La or Zr, and only 0.4 to 0.6 of the four highest measured constants, those of Nb₂O₅, SrTa₂O₆, LaLuO₃ and a bismuth borate.", "electronic_dielectric_constant": 4.46, "static_dielectric_constant": 20.4, "mean_born_charges_e": {"Al": 3.24, "O": -2.29, "Te": 4.38, "Ti": 4.79}}, "run_times": ["r²SCAN+rVV10 relaxation, perturbation theory with a field and Allen–Feldman sums in our DFT code (99 atoms): 610 s on 16 vCPUs (AMD EPYC)."]}